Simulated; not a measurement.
{"formula": "BaCaMgSbP", "space_group": "Cmc2_1", "property": "point defect", "of": {"defect": "Ca vacancy"}, "method": {"name": "DD-RSH-CAM supercell at one k-point, with the atoms held where r²SCAN+rVV10 left them after a search in PBEsol, and corrected for its size", "program": "Our DFT code for the hybrid's energies, with VASP 6.6.1 for the search and the defect's orbitals, our DFT code for the band gap and the permittivities, and pydefect 0.10.1 for the correction", "known_error": "This sort of defect wasn't checked systematically, but donors' levels deeper than 0.1 eV were 0.4 eV from measured ones on average, and anion vacancies' 0.2 eV. Those checks against measurement, and any on this hybrid's levels in the notes, took its energies from VASP, and weren't repeated with our DFT code's, which are used here."}, "notes": ["Charges from +4 to −2 were calculated, in a supercell of 50 atoms whose images lie 11.8 Å apart. There, at one mean-value k-point, away from Γ, VASP relaxed 31 defect structures with PBEsol, and then, with r²SCAN+rVV10, the best at each charge that the defect held. A relaxation stops, often at its first step in the second functional, once it is predicted to gain under 4 meV more in the first or 8 meV in the second, and that gain is counted. One that runs out of steps may have up to 50 meV left. The size correction (after Kumagai and Oba) uses a static permittivity of 13.8 to 16.6 by axis.", "The remaining notes are on the crystal's structure and ground state.", "Without spin–orbit coupling, a narrow gap in r²SCAN+rVV10 of a compound of Sb, Te, Hg or Tl can be too wide as well as too narrow."], "caution": "Some of these results are doubtful; see the notes after them.", "values": {"host_band_gap_eV": 1.42, "stable_charges": [2, 0, -2], "transition_levels": [{"charges": "+2/0", "above_valence_band_eV": 0.28, "below_conduction_band_eV": 1.15}, {"charges": "0/-2", "above_valence_band_eV": 0.33, "below_conduction_band_eV": 1.1}]}, "structure": {"cell": {"a": 4.514, "b": 17.364, "c": 7.668}, "sites": [["Ba", "4a", 0, 0.2166, 0], ["Ca", "4a", 0, 0.0333, 0.3654], ["Mg", "4a", 0, 0.4073, 0.1951], ["Sb", "4a", 0, 0.4344, 0.5741], ["P", "4a", 0, 0.1574, 0.6087]], "relaxed_in": "r²SCAN+rVV10", "starting_structure": "a calculated one from the Open Quantum Materials Database"}, "ground_state": {"method": "r²SCAN+rVV10", "program": "our DFT code", "energy_above_hull_meV_per_atom": 21, "magnetic_order": "none"}, "notes_on_the_results": {"notes": ["VASP then ran DD-RSH-CAM on six of the defect's structures and on the perfect cell, with the atoms held. Those are the states that were stable in r²SCAN or might become so, and the hybrid hasn't tested any other charge. The valence-band top is the perfect cell's highest level, moved by r²SCAN's step from its k-point to the true top, and the gap of 1.4 eV is DD-RSH-CAM's by our DFT code. These values leave out spin–orbit coupling, which narrows the ground state's gap by 0.08 eV. DD-RSH-CAM's share of exact exchange falls from 100% at short range to 12% at long range, which is the inverse of the crystal's electronic permittivity, and is half way between at 0.4 Å. Our DFT code then ran each of VASP's DD-RSH-CAM supercells again, with its own PAW files, starting from VASP's spins, and sought no other spin. The hybrid's energies and forces, the potentials for its size corrections and the perfect cell's levels are all our DFT code's. VASP's runs give only the shapes and heights of the defect's orbitals, which decide whether a state counts, and the atoms' shares of the spin.", "A hybrid can put a charge's structures and spins in another order than r²SCAN+rVV10 does, and tends to favour bonds between anions. So any other one that r²SCAN+rVV10 had relaxed was to be repeated too, if by r²SCAN+rVV10's differences of energy it would come within 0.2 eV of being stable in DD-RSH-CAM, or within 0.8 eV where it has more such bonds than r²SCAN+rVV10's choice. None came so near.", "As the Fermi level rises through the gap, the defect's charge goes from +2 to 0, then −2. (+2/0) lies 0.28 eV above the valence-band top and 1.15 eV below the conduction-band bottom. It takes more than one electron at once (negative U), and there the charge +1 lies 0.58 eV higher. (0/−2) lies 0.33 eV above the valence-band top and 1.10 eV below the conduction-band bottom. It takes more than one electron at once (negative U), and there the charge −1 lies 0.19 eV higher by a hydrogen-like estimate.", "Counting from the valence-band top, the study from r²SCAN+rVV10's energies, in HSE06's gap of 1.3 eV, has (+2/0) at 0.13 eV; (0/−2) at 0.22 eV. That puts (+2/0) 1.16 eV and (0/−2) 1.07 eV below HSE06's conduction-band bottom.", "At a charge of −2, its nearest P (at first 2.85 Å away) moves about 0.15 Å outwards, its 4 nearest Sb (at first 3.22 to 3.26 Å away) move about 0.05 Å outwards, and its 2 nearest Mg (at first 3.40 Å away) move about 0.2 Å inwards. At a charge of 0, its nearest P (at first 2.85 Å away) moves about 0.1 Å outwards, its 4 nearest Sb (at first 3.22 to 3.26 Å away) move by up to 0.2 Å outwards and 0.4 Å inwards, and its 2 nearest Mg (at first 3.40 Å away) move about 0.3 Å inwards, and two Sb have formed a bond of 3.17 Å. At a charge of +2, one Sb atom nearby moves 2.7 Å, into the empty site, and then has 1 P at 2.62 Å, 1 Mg at 3.14 Å and 2 Sb at 3.22 to 3.31 Å.", "At a charge of 0 or above, the vacancy's holes can bond the anions around it in many ways. So further starting structures brought those anions together, or moved one towards the empty site. The most promising new structures, if any, were also relaxed in r²SCAN+rVV10, and count where it finds them clearly lower. A still lower one isn't ruled out. That near the valence-band top, and at so high a charge, (+2/0) may not lie in the gap at all, given the error of the correction for the cell's size.", "At a charge of +2 it has in effect become Sb on Ca's site beside a vacancy of Sb. No barrier to that change was calculated, so a plain vacancy may persist, with other levels. Only the nearest neighbours are listed, so longer bonds may be left out."]}, "run_times": {"this_property": ["Our DFT code, r²SCAN DFPT permittivity and Born charges with their ground state (10 atoms, 80 k-points, 270-point k-mesh for the density and further k-points of its own for the field's response): 75 s on 16 vCPUs (AMD EPYC).", "Our DFT code, RPA@r²SCAN dielectric matrix at one q-point with its ground state (10 atoms, 3 k-points, 1,254 empty bands, 150 eV screening cutoff): 55 s on 16 vCPUs (Intel Xeon).", "Our DFT code, DD-RSH-CAM single point (10 atoms, 48 k-points): 2.7 min on 16 vCPUs (Intel Xeon).", "Our DFT code, DD-RSH-CAM's screened stand-in single point with band energies (10 atoms, 48 k-points, bands at 1 k-point): 2.1 min on 16 vCPUs (Intel Xeon).", "Our DFT code, r²SCAN single point, 2 runs (10 atoms): 9 s (36 k-points) and 18 s (160 k-points) on 4 vCPUs (AMD EPYC).", "Our DFT code, r²SCAN single point with band energies, 2 runs (10 atoms, 36 k-points): 15 s (bands at 17 k-points) and 26 s (bands at 62 k-points) on 4 vCPUs (AMD EPYC).", "Our DFT code, HSE06 single point with band energies (10 atoms, 48 k-points, bands at 1 k-point): 1.9 min on 16 vCPUs (Intel Xeon).", "Our DFT code, r²SCAN single point with band energies (10 atoms, 80 k-points, bands at 4 k-points): 23 s on 4 vCPUs (Intel Xeon).", "Our DFT code, r²SCAN DFPT Γ-point phonons, permittivity and Born charges with their ground state (10 atoms, 80 k-points, 270-point k-mesh for the density and further k-points of its own for the field's response): 2.5 min on 16 vCPUs (Intel Xeon).", "pydefect, finite-size charge corrections, 40 runs: 2 to 3 s each on 4 vCPUs, summing to 97 s.", "Our DFT code, DD-RSH-CAM single point of a supercell, 7 runs (1 k-point): from 76 s (49 atoms) to 3.8 min (49 atoms, spin-polarised) on 4 vCPUs (Intel Xeon), summing to 15 min.", "Its runs, timed or not, include those on the perfect crystal, and the semilocal search for the defect's structures."]}}